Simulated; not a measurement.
{"formula": "MnTi2O4", "space_group": "I4_1/a", "property": "surface energy and band edges", "of": {"face": "(1 1 0)", "termination": "half a plane of Mn, with O at 0.91 Å beneath it as cut"}, "method": {"name": "r²SCAN+U (U = 1.7 eV on Mn and 1.4 eV on Ti) on a slab, with HSE06 for the band edges that are marked so", "program": "dft", "known_error": "Magnets with a gap are untested, and on ten faces of other crystals ionisation energies were on average 0.8 eV too low in r²SCAN and 0.4 eV off in HSE06, and up to 1.7 and 1.1 too low. No slab in those tests had a U."}, "notes": ["The slab was started in the crystal's magnetic order, and no other was tried at the face.", "The moments are sizes, for each element's outermost atoms, however deep those lie. Each is within a sphere whose radius is about 0.4 of its atom's shortest bond, so a change in that bond at the face changes the value by that alone.", "The cut leaves half of one plane on each side, and a face that ends in a whole plane can have very different values.", "The cut breaks 10.6 Ti–O (2.00 to 2.11 Å) and 5.3 Mn–O (2.06 Å) bonds per nm², for the two new faces together.", "The slab is bare and stoichiometric. A learned potential (PET-OMat) chose its cut and starting positions, from which r²SCAN+U relaxed it, with its middle held. A reconstruction may have been missed.", "The remaining notes are on the crystal's structure and ground state.", "In our tests on oxides, the gap in r²SCAN with a U missed measured ones by 0.5 eV on average, and was about as often too wide as too narrow.", "r²SCAN+U can choose the wrong magnetic order, or give one to a crystal that really has none.", "With a U, an order of the d orbitals can distort a crystal far more than it really does."], "caution": "Some of these results are doubtful; see the notes after them.", "values": {"surface_energy_J_per_m2": 1.23, "ionisation_energy_eV": 3.93, "electron_affinity_eV": 3.18, "ionisation_energy_hse06_eV": 4.39, "electron_affinity_hse06_eV": 2.84, "tensile_surface_stress_averaged_over_directions_N_per_m": 0.9, "outer_atoms_move_out_from_slab_middle_A": {"Mn": 0.03}, "moment_within_spheres_of_topmost_atoms_μB": {"Mn": 4.17, "Ti": {"least": 0.04, "greatest": 0.66}}, "their_moment_within_spheres_in_the_crystal_μB": {"Mn": 4.06, "Ti": 0.67}}, "structure": {"origin_choice": 2, "cell": {"a": 6.106, "c": 8.739}, "sites": [["Mn", "4a", 0, 0.25, 0.125], ["Ti", "8d", 0, 0, 0.5], ["O", "16f", 0.0119, 0.026, 0.7404]], "relaxed_in": "r²SCAN+U (U = 1.7 eV on Mn and 1.4 eV on Ti)", "starting_structure": "a calculated one from the Materials Project", "slab": {"atoms": 140, "thickness_A": 21.6, "surface_cell": {"a": 8.64, "b": 8.74, "gamma": 90.0}}}, "ground_state": {"method": "r²SCAN+U", "program": "dft", "energy_above_hull_meV_per_atom": 0, "magnetic_order": "ferrimagnetic", "kind_of_order_is_decided_in_this_method": false}, "notes_on_the_results": {"notes": ["In HSE06 the crystal and the slab may have their open shells in different states, so its band edges are less sure.", "In the slab's middle, the orbitals that have a U started from the crystal's own filling. Near its faces they went on from a thinner slab's, which had started from that too. The free atoms were slightly shaken. Some or all of the outer Ti ions ended in another filling than the crystal's. The outer ions' other fillings weren't searched, and one may lie lower.", "Another cut of this face gives 1.24 J/m², as the mean of its two sides.", "The remaining notes are on the crystal's structure and ground state.", "The crystal's relaxation began in space group Fd-3m with 14 atoms in the primitive cell, and didn't keep that symmetry.", "The lowest calculated mixture of competing phases rests on the fitted energy of Mn, with which that metal's compounds are usually off by 0.1 eV for each of its atoms, and seldom by over 0.3. Alloys and other metal-rich compounds of Mn are left out in r²SCAN+U, and one of them might lower the mixture.", "The magnetic order is undecided, since the lowest states are too close to rank with confidence.", "The gap depends on the order: in r²SCAN+U and on the same k-points, another state, with opposed spins and no net moment, has a gap that is 0.29 eV wider."]}, "run_times": {"this_property": ["The learned potential PET-OMat, first guess at the structure, which DFT may not use (14 atoms): 7 s on 4 vCPUs (Intel Xeon).", "The learned potential PET-OMat, screening and relaxations of candidate slabs, 3 runs (at most 96 atoms): from 98 s (1 face) to 5.7 min (13 faces) on 16 vCPUs (AMD EPYC), summing to 10 min.", "r²SCAN+U single point, 30 runs (spin-polarised): from 16 s (14 atoms, 200 k-points) to 51 min (140 atoms, 16 k-points, cell with vacuum) on 16 vCPUs, summing to 2.9 h.", "r²SCAN+U single point (140 atoms, 49 k-points, spin-polarised, cell with vacuum): 24 min on 32 vCPUs (AMD EPYC).", "r²SCAN+U relaxation in a fixed cell, 15 runs (spin-polarised): from 49 s (14 atoms, 200 k-points, 6 steps) to 37 min (112 atoms, 12 k-points, cell with vacuum, 16 steps) on 16 vCPUs (AMD EPYC), summing to 2.7 h.", "r²SCAN+U single point with band energies, 6 runs (spin-polarised): from 12 s (14 atoms, 5×5×5 k-mesh, bands at 1 k-point) to 16 min (140 atoms, 16 k-points, bands at 20 k-points, cell with vacuum) on 16 vCPUs (AMD EPYC), summing to 51 min.", "r²SCAN+U single point with band energies (14 atoms, 48 k-points, bands at 1 k-point, spin-polarised): 18 s on 4 vCPUs (AMD EPYC).", "HSE06 single point (14 atoms, 48 k-points, spin-polarised): 50 s on 16 vCPUs (AMD EPYC).", "HSE06 single point, with its SCF unconverged, 2 runs (42 atoms, 9 k-points, spin-polarised, cell with vacuum): 5.5 min each on 16 vCPUs (AMD EPYC).", "HSE06 single point, with its SCF unconverged, 3 runs (84 atoms, spin-polarised, cell with vacuum): from 14 min to 18 min (both of those: 4 k-points) on 32 vCPUs (AMD EPYC), summing to 45 min.", "HSE06 single point, 2 runs (42 atoms, 9 k-points, spin-polarised, cell with vacuum): 75 to 90 min each on 16 vCPUs (AMD EPYC).", "HSE06 single point, 2 runs (84 atoms, 4 k-points, spin-polarised, cell with vacuum): 4.1 to 4.5 h each on 32 vCPUs (AMD EPYC).", "HSE06 single point, unfinished (84 atoms, 6 k-points, spin-polarised, cell with vacuum): 5.0 h on 32 vCPUs (AMD EPYC).", "Together these used 627 vCPU-hours.", "These runs were for 6 cuts of its faces together."]}}